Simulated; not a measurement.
{"reaction": "[VO₂(H₂O)₄]⁺ + Cl⁻ + H⁺ ⇌ [VOCl(OH)(H₂O)₃]⁺ + H₂O", "what": "Exchange of hydroxide, oxide or water for Cl⁻, and a proton, to give V(V) with 1 × chloride, at a net charge of +1", "ligand": {"name": "chloride", "as_a_neutral_molecule": "HCl", "SMILES_without_its_movable_protons,_and_with_its_donors_numbered": "[Cl-:1]"}, "about": "An equilibrium in water at 25 °C and infinite dilution, of the sort that decides what wet etches, cleans and polishes dissolve and keep in solution. A complex here has one central atom, and is given in its lowest form found, with whatever number of bound waters that has. Ions and ligands are crossed to fill series, so many of these species would really precipitate, polymerise or react further, or form too slowly to be seen, and none of that is considered.", "series": ["Exchange of hydroxide, oxide or water for Cl⁻, and a proton, to give M(V) with 1 × chloride, at a net charge of +1", "Exchange of hydroxide, oxide or water for L, with a charge of −1, and a proton, to give V(V) with 1 × L, at a net charge of +1", "Exchange of hydroxide, oxide or water for Cl⁻, and a proton, to give V(V) with n × chloride, at a net charge of +1", "Exchange of hydroxide, oxide or water for Cl⁻, and a proton, to give V(V) with 1 × chloride, at a net charge of q"], "method": {"solvent": "There are two models of the water, both inside a continuum. The fuller one gives each solute 12 explicit outer waters, beyond any that are bound to its centre. The other has no outer waters. The continuum has no hydrogen bonds, and hydrates small or highly charged ions too weakly, so without outer waters a reaction that neutralises charge is often too favourable by many powers of ten.", "structures": "The learned potential OrbMol-v2, with a cheap continuum and corrections from DFT, searched the number of bound waters, the donors, the protons' places, the shape and the conformation. The lowest forms were then relaxed in B3LYP-D4 by PySCF, in C-PCM water with SMD's radii, with def2-SVP on H to F, def2-TZVP on heavier atoms (less the main groups' f functions), and diffuse functions on N, chalcogens and halogens. They were ranked by their free energy in ωB97M-V, the main method, less 8 kJ/mol for each bound water, which is our estimate of its gain from outer waters. The lowest was given outer waters, as were any close second and any likely form with one or two more bound waters, which may last only among outer ones. The lowest of those was then taken, by that method and the potential's vibrations, or by DFT's own where those were in doubt. It's used in every method. The model with no outer waters uses the form from which that cluster was begun, which needn't be its own lowest. Except under its clusters, a species is described below as it is with no outer waters.", "outer_waters": "The learned potential searched about 250 arrangements of the outer waters on that form, and B3LYP-D4 relaxed the whole of the likeliest cluster in which the solute keeps its protons and ligands. Its vibrations are from one-sided differences of DFT's forces, less the potential's estimate of their anharmonic error. A solute X has the chemical potential of X(H₂O)₁₂, less that of (H₂O)₁₂ at a twelfth of the liquid's concentration. One minimum so stands for the liquid's many arrangements. Bound waters may come off as it relaxes, which leaves more than 12 outer ones, and those further ones are subtracted at water's own chemical potential. The solute's conformation isn't searched again among the waters, so it may keep an inner hydrogen bond that they would really open. A free ligand, or an ion with only water's ligands, usually has the mean of two or three independent searches. Any CCSD(T) value with outer waters is ωB97M-V's, plus what CCSD(T) changes in the reaction without them, in which each proton is for this counted as H₃O⁺ less H₂O. There is none if a species has another form among the waters.", "free_energies": "All methods share the terms for nuclear motion: a rigid rotor with B3LYP-D4's unscaled harmonic vibrations, from differences of its forces, with Grimme's free-rotor entropy for modes under about 100 cm⁻¹. Small imaginary wavenumbers, which waters' nearly free turns often give, count as real. The terms include the spin's multiplicity and the symmetry number, which for a complex and its clusters is that of its donors on the nearest ideal polyhedron, halved if it's chiral and its ligand isn't. A linear complex has the whole molecule's, if that is larger. Other forms, conformers and orbital degeneracy aren't counted. Solutes are at 1 mol/L, and water is the pure liquid.", "stand_ins": "So it searched again, with a closed-shell element standing in for the centre, for the outer waters of [VO₂(H₂O)₄]⁺, and for the outer waters of [VOCl(OH)(H₂O)₃]⁺. DFT relaxed both results with the real element, and the second was taken if it was clearly lower or a new form.", "energies": "Final energies are single points by PySCF, in the def2-TZVPD basis with density fitting, in SMD's continuum of water at 25 °C, with SMD18's radii for Br and I and at least 2 Å for each metal. Elements past Kr have def2's scalar-relativistic core potentials, and there is no other relativity, no spin–orbit coupling and no counterpoise correction. The second continuum is C-PCM, with 1.2 times the van der Waals radii (1.32 Å for H, and at least 2.4 Å for metals) and no surface tensions. The values in a vacuum are on the same structures. There most ions with two or more negative charges don't bind their last electrons, which only the basis holds in. CCSD(T) is a composite estimate of its basis limit in a vacuum, with ωB97M-V's solvation energy added: Hartree–Fock in quadruple zeta, MP2's correlation extrapolated from triple and quadruple zeta (both by PySCF), and Psi4's DLPNO-CCSD(T) less its local MP2 in triple zeta, with its normal cut-offs, but for a tight one on pairs and looser ones on triples. The bases are jun-cc-pV(n+d)Z for H, B to F and Al to Cl, cc-pwCVnZ for the d block, and aug-cc-pwCVnZ less its highest diffuse shell for the heavier p block, with core potentials from Cu on. The d block's outer cores and the heavier p block's d shells are correlated, and other cores are frozen. On 14 small reactions of ours, the local approximation was 0.014 eV (0.6% of their mean size) from canonical CCSD(T) on average, and at most 0.04 eV (3%), and bound every complex a little too weakly. The local approximation can err more for a metal's oxo ions than for other species. On seven such reactions it was within 0.04 eV of canonical CCSD(T) for four, and off by 1.0, 2.2 and 2.3 powers of ten for the rest, the last being for HMnO₄'s pKa with no outer waters, which it puts at −2.0 against the canonical −4.3 (about 50% off).", "water": "With outer waters, a water molecule's chemical potential is the step from (H₂O)₁₂ to (H₂O)₁₃, by the means of about 16 searches of each. Without them, it's that of one molecule in the continuum, at 55.34 mol/L.", "protons": "With outer waters, the proton's chemical potential is calculated, as the step from (H₂O)₁₂ to H⁺(H₂O)₁₂. Without them it isn't calculated: its hydration free energy is −1112.5 kJ/mol, which Tissandier and colleagues derived from measurements (as given by Kelly, Cramer and Truhlar, J. Phys. Chem. B 111, 408).", "properties": "Charges, spins and Wiberg's bond orders are of ωB97M-V's orbitals in SMD, in intrinsic atomic orbitals that are built on the free atoms' Hartree–Fock orbitals. The frontier levels are that calculation's too, where the lowest empty one is often a diffuse state, and the dipole is about the centre of mass.", "tests": "Of 464 species that were searched again with twice the starts, 13 came out over 14 kJ/mol lower with outer waters, which is 2.5 powers of ten in a constant, and 13 as much higher. The largest fall was 25 kJ/mol. Of 925 searches of outer waters on ions that had several, 1 ended over 25 kJ/mol above their middle one, or the lower of two. Such a stray is left out, but wouldn't be noticed in a complex with a ligand, which nearly always has only one. In 189 reactions with no outer waters, ωB97M-V/def2-QZVPPD was 2.9 kJ/mol from the main method on average (4.2% of their free energies' mean size). In 189 reactions with no outer waters, ωB97M-V by Psi4 was 0.9 kJ/mol from the main method on average (1.3% of their free energies' mean size).", "runs": "The runs below include those on rival forms, whose warnings needn't apply to the forms that are used."}, "results": [{"model": "with 12 outer waters", "equation": "[VO₂(H₂O)₄]⁺ + Cl⁻ + H⁺ ⇌ [VOCl(OH)(H₂O)₃]⁺ + H₂O", "known_error": "We found too few measured constants of this sort to check it. As a rough guide, this is the check of our binding constants. Against 553 binding constants that were measured, or follow from measured constants, ωB97M-V's values with 12 outer waters were 2.5 powers of ten off on average (50% of their mean size), with a mean error of +1.8.", "scatter": "Independent searches of one solute's outer waters scatter by about 6 kJ/mol, which here is a standard deviation of about 1.3 in the value.", "log₁₀ K of exchange": {"ωB97M-V": -5.2, "PBE0-D3(BJ)": -5.3, "r²SCAN-D4": -5.9}}, {"model": "with no outer waters", "equation": "[VO₂(H₂O)₄]⁺ + Cl⁻ + H⁺ ⇌ [VOCl(OH)(H₂O)₃]⁺ + H₂O", "known_error": "We found too few measured constants of this sort to check it. As a rough guide, this is the check of our binding constants. Against 553 binding constants that were measured, or follow from measured constants, ωB97M-V's values with no outer waters were 9.3 powers of ten off on average (185% of their mean size), with a mean error of +9.3.", "log₁₀ K of exchange": {"ωB97M-V": 0.7, "PBE0-D3(BJ)": 4.7, "r²SCAN-D4": 4.3, "LC-ωPBE-D3(BJ)": 3.6}, "in_another_continuum": {"ωB97M-V in C-PCM": -3.3}}], "free_energy's_parts_kJ_per_mol": {"ωB97M-V energy in a vacuum": -1414.0, "ωB97M-V SMD solvation": 257.2, "the protons' cited hydration": 1112.5, "B3LYP-D4 nuclear motion, with spin and symmetry": 40.3, "total with no outer waters": -4.0, "ωB97M-V change to the model with outer waters": 33.7, "total with 12 outer waters": 29.7}, "species": [{"species": "[VO₂(H₂O)₄]⁺", "spin": "singlet", "coordination_number": 6, "shape": "distorted octahedral", "opposite_each_other": ["H₂O and H₂O", "H₂O and O", "H₂O and O"], "bonds_to_the_centre": [{"donor": "O", "B3LYP-D4_lengths_Å": [1.603, 1.603], "ωB97M-V_bond_orders": [1.93, 1.93]}, {"donor": "H₂O", "B3LYP-D4_lengths_Å": [2.057, 2.058, 2.253, 2.256], "ωB97M-V_bond_orders": [0.34, 0.34, 0.18, 0.18]}], "ωB97M-V_charges_e": {"V": 1.41, "H₂O, on average": 0.17, "O, on average": -0.55}, "most_positive_proton": {"on": "O", "ωB97M-V_charge_e": 0.45, "B3LYP-D4_bond_length_Å": 0.973}, "ωB97M-V_levels_eV": {"highest filled": -10.838, "lowest empty": -0.343}, "ωB97M-V_dipole_D": 14.75, "ωB97M-V_SMD_solvation_energy_kJ_per_mol": -408.0, "CCSD_T1_diagnostic": 0.0284, "B3LYP-D4_zero_point_energy_kJ_per_mol": 280.5, "symmetry_number": 2, "searched": {"relaxations by the learned potential": 264, "constitutions ranked by DFT": 20, "forms that DFT began to relax": 6}, "other_forms": [{"form": "[VO₂(H₂O)₃]⁺", "spin": "singlet", "shape": "trigonal bipyramidal", "donors": {"H₂O": 3, "O": 2}, "free_energy_above_it_with_no_outer_waters_kJ_per_mol": {"ωB97M-V": 1.6, "PBE0-D3(BJ)": -1.0, "r²SCAN-D4": 6.1, "LC-ωPBE-D3(BJ)": -2.3}}, {"form": "[VO(OH)₂(H₂O)]⁺", "spin": "singlet", "shape": "tetrahedral", "donors": {"O": 1, "H₂O": 1, "OH": 2}, "free_energy_above_it_with_no_outer_waters_kJ_per_mol": {"ωB97M-V": 14.8, "PBE0-D3(BJ)": 5.2, "r²SCAN-D4": 15.1, "LC-ωPBE-D3(BJ)": 8.6}}], "its_clusters_with_outer_waters": [{"hydrogen_bonds_given_to_the_outer_waters": 8, "hydrogen_bonds_taken_from_them": 4, "ωB97M-V_charge_on_them_e": 0.47, "B3LYP-D4_bonds_to_the_centre_Å": {"O": [1.614, 1.616], "H₂O": [2.021, 2.034, 2.223, 2.29]}, "ωB97M-V_chemical_potential_less_that_with_no_outer_waters_kJ_per_mol": -29.9}, {"hydrogen_bonds_given_to_the_outer_waters": 8, "hydrogen_bonds_taken_from_them": 4, "ωB97M-V_charge_on_them_e": 0.47, "B3LYP-D4_bonds_to_the_centre_Å": {"O": [1.613, 1.618], "H₂O": [2.015, 2.041, 2.238, 2.266]}, "ωB97M-V_chemical_potential_less_that_with_no_outer_waters_kJ_per_mol": -30.5}, {"hydrogen_bonds_given_to_the_outer_waters": 8, "hydrogen_bonds_taken_from_them": 3, "ωB97M-V_charge_on_them_e": 0.52, "B3LYP-D4_bonds_to_the_centre_Å": {"O": [1.615, 1.62], "H₂O": [2.019, 2.035, 2.179, 2.3]}, "ωB97M-V_chemical_potential_less_that_with_no_outer_waters_kJ_per_mol": -39.1}]}, {"species": "Cl⁻", "spin": "singlet", "ωB97M-V_most_negative_donor's_charge_e": -1.0, "ωB97M-V_levels_eV": {"highest filled": -8.9, "lowest empty": 2.17}, "ωB97M-V_dipole_D": 0.0, "ωB97M-V_SMD_solvation_energy_kJ_per_mol": -269.7, "CCSD_T1_diagnostic": 0.0066, "B3LYP-D4_zero_point_energy_kJ_per_mol": 0.0, "symmetry_number": 1, "its_clusters_with_outer_waters": [{"hydrogen_bonds_given_to_the_outer_waters": 0, "hydrogen_bonds_taken_from_them": 4, "ωB97M-V_charge_on_them_e": -0.25, "ωB97M-V_chemical_potential_less_that_with_no_outer_waters_kJ_per_mol": -32.2}, {"hydrogen_bonds_given_to_the_outer_waters": 0, "hydrogen_bonds_taken_from_them": 4, "ωB97M-V_charge_on_them_e": -0.27, "ωB97M-V_chemical_potential_less_that_with_no_outer_waters_kJ_per_mol": -30.5}, {"hydrogen_bonds_given_to_the_outer_waters": 0, "hydrogen_bonds_taken_from_them": 4, "ωB97M-V_charge_on_them_e": -0.26, "ωB97M-V_chemical_potential_less_that_with_no_outer_waters_kJ_per_mol": -31.9}]}, {"species": "[VOCl(OH)(H₂O)₃]⁺", "spin": "singlet", "coordination_number": 6, "shape": "distorted octahedral", "opposite_each_other": ["Cl and H₂O", "H₂O and O", "H₂O and OH"], "bonds_to_the_centre": [{"donor": "Cl", "B3LYP-D4_lengths_Å": [2.244], "ωB97M-V_bond_orders": [0.79]}, {"donor": "O", "B3LYP-D4_lengths_Å": [1.562], "ωB97M-V_bond_orders": [2.19]}, {"donor": "OH", "B3LYP-D4_lengths_Å": [1.76], "ωB97M-V_bond_orders": [1.13]}, {"donor": "H₂O", "B3LYP-D4_lengths_Å": [2.076, 2.108, 2.287], "ωB97M-V_bond_orders": [0.33, 0.3, 0.16]}], "ωB97M-V_charges_e": {"V": 1.4, "Cl": -0.41, "H₂O, on average": 0.18, "O": -0.33, "OH": -0.21}, "most_positive_proton": {"on": "O", "ωB97M-V_charge_e": 0.454, "B3LYP-D4_bond_length_Å": 0.973}, "ωB97M-V_levels_eV": {"highest filled": -11.065, "lowest empty": -1.722}, "ωB97M-V_dipole_D": 15.4, "ωB97M-V_SMD_solvation_energy_kJ_per_mol": -389.7, "CCSD_T1_diagnostic": 0.0289, "B3LYP-D4_zero_point_energy_kJ_per_mol": 246.7, "symmetry_number": 0.5, "searched": {"relaxations by the learned potential": 264, "constitutions ranked by DFT": 12, "forms that DFT began to relax": 6}, "other_forms": [{"form": "[VOCl(OH)(H₂O)₂]⁺", "spin": "singlet", "shape": "square pyramidal", "donors": {"Cl": 1, "H₂O": 2, "O": 1, "OH": 1}, "free_energy_above_it_with_no_outer_waters_kJ_per_mol": {"ωB97M-V": 19.6, "PBE0-D3(BJ)": 15.0, "r²SCAN-D4": 21.5, "LC-ωPBE-D3(BJ)": 14.9}}], "B3LYP-D4_harmonic_wavenumbers_cm⁻¹": "96 124 138 159 174 185 216 221 246 258 260 282 318 326 367 370 392 459 511 521 594 694 711 750 779 1082 1554 1585 1595 3696 3714 3721 3745 3794 3795 3823", "B3LYP-D4_atoms_Å": "V 0.000 0.000 0.000; Cl 1.814 0.097 1.317; O -0.889 -1.287 1.364; O 0.392 -1.167 -0.962; O -0.889 1.400 1.574; O 0.291 1.397 -1.030; O -2.014 0.113 -0.613; H -1.459 -0.881 2.041; H -1.346 -2.077 1.027; H -1.624 1.968 1.287; H -0.276 1.982 2.053; H 0.048 2.273 -0.672; H -2.256 0.930 -1.082; H -2.703 -0.036 0.058", "its_clusters_with_outer_waters": [{"hydrogen_bonds_given_to_the_outer_waters": 6, "hydrogen_bonds_taken_from_them": 3, "ωB97M-V_charge_on_them_e": 0.52, "B3LYP-D4_bonds_to_the_centre_Å": {"Cl": [2.37], "O": [1.57], "OH": [1.743], "H₂O": [1.971, 2.025, 2.356]}, "ωB97M-V_chemical_potential_less_that_with_no_outer_waters_kJ_per_mol": -33.0}], "the_first_cluster's_B3LYP-D4_atoms_Å": "V 0.000 0.000 0.000; Cl 2.348 0.030 0.318; O -0.170 -0.894 1.748; O -0.097 -1.341 -0.811; O 0.155 1.833 1.472; O 0.037 1.191 -1.271; O -1.970 0.391 0.258; H -0.291 -0.477 2.649; H -0.121 -1.914 1.822; H -0.675 2.190 1.891; H 0.796 1.727 2.191; H 0.157 2.182 -1.075; H -2.234 1.323 -0.019; H -2.344 0.249 1.172; O -2.620 2.900 -0.253; H -1.879 3.330 -0.712; H -2.494 3.132 0.697; O 0.534 3.665 -0.614; H 1.500 3.603 -0.809; H 0.470 3.366 0.316; O -0.720 -4.138 4.414; H -0.346 -3.380 4.926; H -1.682 -4.058 4.508; O -1.995 4.608 4.566; H -1.084 4.904 4.722; H -2.265 4.204 5.406; O 0.084 -3.430 1.896; H 1.067 -3.434 1.914; H -0.206 -3.732 2.794; O -2.131 2.879 2.431; H -2.099 3.477 3.216; H -2.634 2.080 2.693; O -3.003 0.270 2.737; H -3.805 -0.224 2.961; H -2.315 0.017 3.395; O 0.495 -1.973 5.598; H 0.554 -1.924 6.564; H 1.433 -2.024 5.265; O 2.985 -2.147 4.577; H 2.951 -2.374 3.617; H 3.462 -1.304 4.620; O -0.685 -0.018 4.177; H -0.270 -0.685 4.787; H -0.359 0.851 4.455; O 2.793 -2.823 1.897; H 2.746 -2.009 1.358; H 3.522 -3.340 1.521; O 3.164 2.983 -1.094; H 3.852 3.417 -0.565; H 3.068 2.098 -0.695"}], "run_times": ["a search by a learned potential (OrbMol-v2, with a cheap continuum), with single points by B3LYP-D4 in C-PCM water in PySCF, 3 runs (3 to 17 atoms): 18 to 173 s each on 8 vCPUs (AMD EPYC).", "relaxation of the likeliest forms by B3LYP-D4 in C-PCM water, in PySCF, 2 runs (14 to 15 atoms): 231 to 309 s each on 8 vCPUs (AMD EPYC).", "a search by a learned potential (OrbMol-v2, with a cheap continuum), with single points and forces by B3LYP-D4 in C-PCM water in PySCF, 2 runs (17 to 18 atoms): 190 to 210 s each on 8 vCPUs (AMD EPYC, Intel Xeon).", "relaxation of the likeliest forms by B3LYP-D4 in C-PCM water, in PySCF (3 atoms): 17 s on 4 vCPUs (AMD EPYC).", "vibrations by B3LYP-D4 in C-PCM water, in PySCF, 4 runs (3 to 12 atoms): 5 to 285 s each on 4 vCPUs (AMD EPYC, Intel Xeon).", "def2-TZVPD single points in PySCF, in four functionals in SMD water, and in ωB97M-V also in C-PCM and a vacuum, 10 runs (1 to 15 atoms): 9 to 450 s each on 4 vCPUs (AMD EPYC).", "vibrations by B3LYP-D4 in C-PCM water, in PySCF, 2 runs (14 to 15 atoms): 154 to 190 s each on 16 vCPUs (AMD EPYC).", "a search for forms with more bound waters by a learned potential (OrbMol-v2, with a cheap continuum), with single points by B3LYP-D4 in C-PCM water in PySCF, 2 runs (17 to 18 atoms): 46 to 81 s each on 8 vCPUs (AMD EPYC).", "a search of outer waters by a learned potential (OrbMol-v2, with a cheap continuum), 7 runs (37 to 51 atoms): 419 to 1,126 s each on 32 vCPUs (AMD EPYC, Intel Xeon).", "relaxation with outer waters by B3LYP-D4 in C-PCM water, in PySCF, 11 runs (37 to 51 atoms): 310 to 1,199 s each on 16 vCPUs (AMD EPYC, Intel Xeon).", "a search of outer waters by a learned potential (OrbMol-v2, with a cheap continuum), with a closed-shell stand-in for the centre, 4 runs (50 to 51 atoms): 769 to 1,335 s each on 32 vCPUs (AMD EPYC, Intel Xeon).", "vibrations with outer waters by B3LYP-D4 in C-PCM water, in PySCF, 11 runs (37 to 51 atoms): 642 to 1,864 s each on 32 vCPUs (AMD EPYC, Intel Xeon).", "def2-TZVPD single points in PySCF, in three functionals in SMD water, 4 runs (50 to 51 atoms): 1,097 to 1,316 s each on 16 vCPUs (AMD EPYC, Intel Xeon).", "single point by B3LYP-D4 in C-PCM water, in PySCF (1 atoms): 11 s on 4 vCPUs (AMD EPYC).", "def2-TZVPD single points in PySCF, in three functionals in SMD water, 3 runs (37 atoms): 535 to 639 s each on 8 vCPUs (AMD EPYC, Intel Xeon)."]}